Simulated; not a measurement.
{"formula": "AuCrSnS3", "space_group": "Cmcm", "property": "Bader charges", "method": {"name": "r²SCAN, with Bader's analysis of the density", "program": "our DFT code", "known_error": "In our tests on over 100 crystals, our DFT code's and VASP's mean charges of an element differed by 0.01 e in the median, and by about 0.3 e at most, in perchlorates, where our DFT code's match a calculation with all the electrons."}, "notes": ["Sites are numbered by element in the order of the structure's list, and are given only where an element's atoms differ by 0.05 e or more.", "A Bader charge is not an oxidation state: in a salt it's usually smaller, and in an alloy it also counts how the atoms share the space.", "Our own script averages the atoms' charges, and gives any maximum of the density on a bond between two like atoms of a non-metal or metalloid to those atoms.", "The values leave out spin–orbit coupling.", "The remaining notes are on the crystal's structure and ground state.", "r²SCAN can choose the wrong magnetic order, or give one to a crystal that really has none."], "caution": "The crystal's structure or ground state is in some doubt; see the notes after the results.", "values": {"mean_charges_e": {"Au": -0.01, "Cr": 1.42, "Sn": 1.18, "S": -0.86}, "charges_of_unlike_sites_e": {"S1": -0.95, "S2": -0.82}, "mean_basin_volumes_Å3": {"Au": 24.2, "Cr": 10.1, "Sn": 19.9, "S": 23.4}}, "structure": {"cell": {"a": 3.634, "b": 14.155, "c": 9.679}, "sites": [["Au", "4c", 0, 0.3336, 0.25], ["Cr", "4a", 0, 0, 0], ["Sn", "4c", 0, 0.6766, 0.25], ["S", "4c", 0, 0.043, 0.25], ["S", "8f", 0, 0.3865, 0.02]], "relaxed_in": "r²SCAN", "starting_structure": "a calculated one from the Open Quantum Materials Database"}, "ground_state": {"method": "r²SCAN", "program": "our DFT code", "energy_above_hull_meV_per_atom": 78, "magnetic_order": "antiferromagnetic"}, "notes_on_the_results": {"notes": ["The remaining notes are on the crystal's structure and ground state.", "Without a U, the gap in r²SCAN of a compound with moments on an open d shell can be several times too narrow."]}, "run_times": {"this_property": ["Our DFT code, r²SCAN single point with Bader charges (24 atoms, 216 k-points, spin-polarised): 97 s on 16 vCPUs (AMD EPYC)."]}}